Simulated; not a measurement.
{"formula": "La2O2S", "space_group": "P-3m1", "property": "elastic stiffness", "method": {"name": "r²SCAN, from the stresses under strains of about 1% with the atoms relaxed, at 0 K", "program": "dft", "known_error": "In our tests of r²SCAN on semiconductors and insulators without moments, the bulk modulus was typically 6% from the measured one (167 crystals), and the shear modulus 4%, mostly too high (57)."}, "notes": ["The constants are the independent ones, in Voigt's notation, with x along a and y in the plane of a and b.", "The first three moduli are a polycrystal's, as Hill's means of Reuss's and Voigt's bounds, and they give the sound speeds and the Debye temperature. The hydrostatic bulk modulus is a single crystal's, in the limit of zero pressure. The minimum conductivity is Cahill's estimate of what vibrations alone would carry in the same solid fully disordered, at high temperature, and isn't the crystal's.", "An elastically stable crystal can still have unstable vibrations.", "The remaining notes are on the crystal's structure and ground state.", "The gap in r²SCAN is typically 20 to 30% too narrow, by our tests."], "values": {"bulk_modulus_GPa": 104, "shear_modulus_GPa": 52.7, "young_modulus_GPa": 135, "poisson_ratio": 0.28, "elastically_stable": true, "elastic_constants_GPa": {"C11": 169, "C12": 76.6, "C13": 71.1, "C33": 165, "C44": 62.8, "C14": -2.7}, "density_g_per_cm3": 5.72, "hydrostatic_bulk_modulus_GPa": 104, "bulk_modulus_bounds_GPa": [104, 104], "shear_modulus_bounds_GPa": [52.1, 53.3], "universal_anisotropy_index": 0.12, "bulk_over_shear_modulus": 1.98, "young_moduli_along_x_y_z_GPa": [123, 123, 124], "linear_compressibilities_along_x_y_z_per_TPa": [3.09, 3.09, 3.4], "longitudinal_sound_speed_km_per_s": 5.53, "transverse_sound_speed_km_per_s": 3.04, "mean_sound_speed_km_per_s": 3.38, "debye_temperature_K": 372, "minimum_lattice_thermal_conductivity_W_per_m_K": 0.88}, "measured": ["Measured: density 5.77 g/cm³."], "structure": {"cell": {"a": 4.059, "c": 6.962}, "sites": [["La", "2d", "1/3", "2/3", 0.2807], ["O", "2d", "1/3", "2/3", 0.6277], ["S", "1a", 0, 0, 0]], "relaxed_in": "r²SCAN", "starting_structure": "a measured one from the Crystallography Open Database"}, "ground_state": {"method": "r²SCAN", "program": "dft", "energy_above_hull_meV_per_atom": 0, "magnetic_order": "none"}, "run_times": {"this_property": ["r²SCAN relaxation in a fixed cell for the elastic constants, 4 runs (5 atoms, 240 k-points): from 14 s (4 steps) to 16 s (5 steps) on 4 vCPUs (AMD EPYC), summing to 60 s."]}}